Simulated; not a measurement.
{"formula": "V5Fe6Sn", "space_group": "Immm", "property": "orbital make-up of the electronic states", "method": {"name": "r²SCAN, with Löwdin's projections of the states", "program": "our DFT code", "known_error": "In our tests on 61 crystals, our DFT code and VASP agreed within 0.05 eV on a centre and 1 point on a share nine times in ten, but another choice of orbitals often changes a share by 10 to 60% of itself, and typically moves a centre by 0.1 eV, or by 0.3 for an early metal's d and 0.7 for a metal's p."}, "notes": ["Our DFT code projects the states on free atoms' orbitals, made orthogonal by Löwdin's method, and our own script averages over energy, so counts and shares are approximate.", "A shell's centre is the mean energy of the middle 80% of its filled states, over all its element's atoms, and its marks are the means around their 10% and 90% points. Its count includes its share of the bonds, so a formally empty shell has one too.", "Energies are from the Fermi level, and states are counted down to −12 eV, or −17 for V 3d, Sn 5s and Sn 5p. A shell may have gaps between its marks, so its centre is a mean and needn't be a level. Weight in a distant band can pull a mark far out, and the centre too.", "Densities of states are of both spins, and are converged to about 5%, except beside narrow peaks and in dips. Those at the Fermi level are averaged over about 0.1 eV, so beside a steep edge they take in its tail.", "The rest of the states lies in shells that aren't named, such as most elements' outer s, or in no orbital, as between the atoms. Most metals' empty p shells aren't projected on, so their neighbours' counts and shares take in part of that weight.", "These states are calculated without spin–orbit coupling, which would split Sn 5p.", "The remaining notes are on the crystal's structure and ground state.", "r²SCAN puts the magnetic metals Cr, Fe and Co too low in energy beside many of their compounds, so one that has been made can seem unstable, most of all where that element is among its competing phases.", "r²SCAN can give a metal moments that are too large, or that the real one lacks, and can choose the wrong order."], "structure": {"cell": {"a": 4.206, "b": 5.986, "c": 12.569}, "sites": [["V", "2a", 0, 0, 0], ["V", "4i", 0, 0, 0.334], ["V", "4j", 0.5, 0, 0.1679], ["Fe", "4h", 0, 0.2752, 0.5], ["Fe", "8l", 0, 0.2371, 0.1748], ["Sn", "2d", 0.5, 0, 0.5]], "relaxed_in": "r²SCAN", "starting_structure": "a calculated one from the Alexandria database"}, "values": {"filled_shells": {"V 3d": {"electrons_per_atom": 3.9, "centre_eV": -2.38, "lower_mark_eV": -4.3, "upper_mark_eV": -0.7}, "Fe 3d": {"electrons_per_atom": 6.8, "centre_eV": -2.91, "lower_mark_eV": -4.4, "upper_mark_eV": -0.9}, "Sn 5s": {"electrons_per_atom": 1.4, "centre_eV": -8.96, "lower_mark_eV": -10.2, "upper_mark_eV": -4.0}, "Sn 5p": {"electrons_per_atom": 3.4, "centre_eV": -4.14, "lower_mark_eV": -6.4, "upper_mark_eV": -1.3}}, "states_at_the_fermi_level_per_eV_per_atom": 0.7, "mean_states_per_eV_per_atom_in_ranges_from_the_fermi_level": {"−1.5 to 0 eV": 0.78, "−0.3 to 0 eV": 0.82, "0 to 0.3 eV": 0.72, "0 to 1.5 eV": 1.33}, "shares_at_the_fermi_level_percent": {"Fe 3d": 54, "V 3d": 34, "Sn 5p": 1, "the rest": 11}, "states_at_the_fermi_level_per_eV_per_atom_of_its_element": {"V 3d": 0.58, "Fe 3d": 0.75, "Sn 5s": 0.01, "Sn 5p": 0.11}}, "ground_state": {"method": "r²SCAN", "program": "our DFT code", "energy_above_hull_meV_per_atom": 118, "magnetic_order": "ferrimagnetic"}, "notes_on_the_results": {"notes": ["Within 1.5 eV of the Fermi level the density of states, per eV and atom and averaged over about 0.1 eV, is highest (1.87) at the upper end of that range. Within 1.5 eV of the Fermi level it is lowest (0.53) at −0.50 eV."]}, "run_times": {"this_property": ["Our DFT code, r²SCAN single point with density of states (12 atoms, 9×9×9 k-mesh, 17×17×17 k-mesh for the density of states, spin-polarised): 2.1 min on 16 vCPUs (AMD EPYC)."]}}